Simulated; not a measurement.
{"formula": "SrNi2P2", "space_group": "I4/mmm", "property": "vacancy", "of": {"defect": "Sr vacancy", "charge": 0}, "method": {"name": "r²SCAN supercell, relaxed in a fixed cell", "program": "dft", "known_error": "In 25 pure metals the vacancy's energy was 0.3 eV from the measured one on average and up to 1.1 eV off; no alloy or metallic compound was checked, and of magnetic compounds only two oxides, whose O vacancies were 0.3 and 0.9 eV too high."}, "notes": ["It is in a supercell of 60 atoms that repeats every 11.0 Å.", "In the compound the chemical potential of Sr is at most its element's, and wherever it is lower, the vacancy costs less by as much."], "values": {"formation_energy_with_its_atom_put_in_its_element_eV": 3.38, "the_same_with_no_atom_moved_eV": 3.54, "element_as": "fcc Sr (space group Fm-3m, ferromagnetic in r²SCAN, unlike the real metal; the moments lower that metal by about 8 meV per Sr atom)", "change_of_net_moment_muB": 0.0}, "structure": {"cell": {"a": 3.888, "c": 11.101}, "sites": [["Sr", "2a", 0, 0, 0], ["Ni", "4d", 0, 0.5, 0.25], ["P", "4e", 0, 0, 0.3485]], "relaxed_in": "r²SCAN", "starting_structure": "a calculated one from the Materials Cloud three-dimensional crystals database, as copied in the data set Massive Atomic Diversity"}, "ground_state": {"method": "r²SCAN", "program": "dft", "energy_above_hull_meV_per_atom": 0, "magnetic_order": "none"}, "notes_on_the_results": {"notes": ["Relaxing moves the nearest atoms: 8 P by 0.04 Å outwards on average; 8 Ni by 0.03 Å outwards.", "A learned potential (PET-OMat) gave DFT its first guess, and found no other low minimum by pushing the atoms around this vacancy."]}, "run_times": {"this_property": ["The learned potential PET-OMat, relaxations of a supercell with a vacancy (59 atoms, 1 defect position): 33 s on 16 vCPUs (AMD EPYC).", "r²SCAN relaxation in a fixed cell, 2 runs (16 k-points, 4 steps): 23 s (60 atoms) and 29 s (59 atoms) on 16 vCPUs (Intel Xeon).", "r²SCAN single point, 4 runs (59 atoms): from 11 s (16 k-points) to 53 s (144 k-points) on 16 vCPUs, summing to 2.2 min.", "r²SCAN single point, 2 runs (5 atoms): 7 s (192 k-points) and 13 s (1,728 k-points) on 4 vCPUs.", "Together these used 59 vCPU-minutes.", "Its runs, timed or not, include those on the perfect crystal, but not any shared ones behind its element's energy."]}}